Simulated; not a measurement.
{"formula": "V3Cr5", "space_group": "Cmmm", "property": "magnetic moments under pressure", "method": {"name": "r²SCAN, from cells of slightly less and more volume with the shape and atoms relaxed, at 0 K", "program": "dft", "known_error": "In our tests of r²SCAN on three strongly magnetic metals, the net moment's fall with pressure was within 12% of the measured one in two of them, but three times too small in YFe₂, and in 29 crystals whose d ln m/d ln V was 1 or more, another meta-GGA found no magnetic order in half, and typically differed by a factor of two in the rest."}, "notes": ["r²SCAN can give V, Cr or Mn moments that are too large, or that the real metal lacks, and may then make it far too soft. In one test, on ten metals in which a third or more of the atoms were of those elements and had at least 1 μB, three bulk moduli were 24 to 43% below the measured ones, and the rest within 18%.", "The remaining notes are on the crystal's structure and ground state.", "r²SCAN puts the magnetic metals Cr, Fe and Co too low in energy beside many of their compounds, so one that has been made can seem unstable, most of all where that element is among its competing phases.", "r²SCAN can give a metal moments that are too large, or that the real one lacks, and can choose the wrong order."], "structure": {"cell": {"a": 5.902, "b": 8.299, "c": 4.189}, "sites": [["V", "2a", 0, 0, 0], ["V", "4j", 0, 0.247, 0.5], ["Cr", "2b", 0.5, 0, 0], ["Cr", "4e", 0.25, 0.25, 0], ["Cr", "4h", 0.2511, 0, 0.5]], "relaxed_in": "r²SCAN", "starting_structure": "a calculated one, made by putting other elements into a structure from the Materials Project or the Crystallography Open Database and relaxing it with the learned potential PET-OMat"}, "values": {"log_moment_slope_with_log_volume": 2.88, "hydrostatic_bulk_modulus_GPa": 122}, "ground_state": {"method": "r²SCAN", "program": "dft", "energy_above_hull_meV_per_atom": 33, "magnetic_order": "ferrimagnetic"}, "notes_on_the_results": {"notes": ["With 2% less and more volume (steps of 0.02 in ln V), and the shape and atoms relaxed, in the same magnetic order, the pressure changes by +2.53 and −2.33 GPa, which is a bulk modulus of 122 GPa. Each 1% of volume changes a by 0.32%, b by 0.33% and c by 0.35%.", "The integral of the spin density's size, which is 1.85 μB per atom, changes by −5.94% when squeezed and by +5.59% when stretched, so d ln m/d ln V is 2.88. The net moment changes by −0.048 and +0.038 μB per formula unit.", "The remaining notes are on the crystal's structure and ground state.", "Another structure of this formula, one from OQMD in space group P4/mmm, lies 6 meV per atom below the crystal."]}, "run_times": {"this_property": ["r²SCAN relaxation in a fixed cell, 8 runs (8 atoms, 864 k-points, spin-polarised): from 12 s (1 step) to 36 s (3 steps) on 16 vCPUs, summing to 3.2 min."]}}